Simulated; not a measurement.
{"film": "amorphous InGaZnO₄ (cooled at 270 K/ps)", "defect": "an oxygen vacancy", "method": "Plane-wave PAW DFT in VASP 6.6.1, with the potentials In_d, Ga_d_GW, Zn, O and H, at 450 eV, in a periodic amorphous cell of about 72 metal atoms, made self-consistent at the one k-point (¼, ¼, ¼). Each run begins with a rough one in PBEsol, which in a charged cell gives a BRMIX warning, as it starts from neutral atoms. Every run is a single point at a structure that r²SCAN relaxed in our DFT code, in a cell that a learned potential had quenched. A defect's structure is a minimum from a search about one site. It needn't be the lowest there, nor its charge the stable one. The cell has one defect for about 100 O, and a uniform background cancels any charge. Its O are matched to the perfect film's by the least movement, which also names any vacant site, and a distance from the defect is from the nearest of that site and its H. r²SCAN and LAK are meta-GGAs, and HSE06 is a screened hybrid. A quadrupole coupling, as NMR sees it, is C_Q = eQV_zz/h, where V_zz is the largest principal value in size of the electric field gradient at the nucleus, with the atoms at rest and no spin. η is that tensor's asymmetry, from 0 to 1, and near 1 the sign of C_Q means little. Q is 2.85783 for ²H, −25.58 for ¹⁷O, 772 for ¹¹⁵In, 107 for ⁷¹Ga and 122 for ⁶⁷Zn, in mb (Pyykkö, Mol. Phys. 116, 1328, 2018), the last good to 8%. The cores are frozen, so their polarisation is left out. The atoms described are any H, any hydroxyl's O, the nearest metal to any H on metal and, where electrons are trapped, the nearby metal or pair of metals whose spheres gain most s electrons in r²SCAN. Beside an H, those must also match the metals that hold the electrons in our DFT code. If that leaves no O or no metal, the most changed one is added, which is that within 4 Å whose 1s level the defect moves most, up or down. In, Ga and Zn count as bonded to O within 2.65, 2.35 and 2.5 Å, and to H within 2.45, 2.2 and 2.25, and H to O within 1.3.", "film's_making": "The film is modelled by 8 cubic, periodic and stoichiometric cells of 168 atoms, with no surface and no hydrogen of their own. A learned potential cooled each from a melt, at 270 K/ps from 1,900 to 700 K, at no pressure. r²SCAN relaxed the cells to zero pressure, though a cube keeps a shear stress of about 1 GPa, and aged them: it put a vacancy (neutral, and +2) or a proton at each O, or a hydride beside each metal atom, relaxed, undid that and relaxed again, and kept any form that was over 0.04 eV lower with no O–O or metal–metal bond. A wider search can still find lower ones. A sputtered or ALD film isn't made so, and its structure may differ.", "known_errors": "Against PySCF's r²SCAN with all electrons in 11 small molecules, the gradients at In, Ga and Zn were on average 10 to 12% too small with the usual potentials, and 2 to 4% with semicore ones, which free the next s and p shells. With either they were about 4% too small at O, and 3% too large at H. In four cells of amorphous InGaZnO₄, semicore potentials raised In's by 10%, Ga's by 9% and Zn's by 4%. No value here is corrected for that. In five defects' cells with the usual potentials, a cutoff of 600 eV or four k-points moved an element's in r²SCAN by under 1% on average. No larger cell was tried, and no second code has repeated a film.", "lab_check": "Against seven measured couplings of Zn, Ga and O in crystalline oxides and hydroxides, r²SCAN's median miss was 20%, which misses our bar of 15%, LAK's 20% and HSE06's 18%. r²SCAN's were 20 to 26% too small at three Ga, 43% at the one Zn, and up to 17% too large at three O. With semicore potentials, which we tried afterwards, its median miss was 18%. We found none at In or H, or in a film.", "series": "Quadrupole couplings: oxygen vacancies in amorphous InGaZnO₄ (cooled at 270 K/ps)", "cell": {"name": "cell 7, site 137", "atoms_with_no_defect": "In24 Ga24 Zn24 O96", "side_Å": 12.9, "film's_density_g/cm³": 5.75}, "charge": "0", "metals_about_the_vacant_site_in_the_perfect_film": "In2Zn2", "atoms_within_4_Å_of_the_defect_or_described_below,_by_their_numbers_in_this_cell,_xyz_in_Å": "the vacant site: 0.00 0.00 0.00; In 18: -0.29 -0.38 1.32; Zn 54: 0.14 -1.31 -1.47; Zn 65: -1.61 1.18 -0.35; O 81: 1.88 -0.66 1.94; O 84: -0.57 2.77 0.59; O 154: -1.41 -2.23 1.24; O 107: 1.02 -2.85 -0.64; O 135: 3.03 -0.38 -0.79; O 102: -2.50 0.45 1.89; O 117: 1.09 -0.55 -2.94; O 72: -1.28 2.02 -2.17; O 123: 0.01 0.81 3.17; O 140: 1.75 2.18 -1.72; Zn 61: 1.87 -2.45 1.12; Ga 42: 2.35 0.55 -2.26; O 137: -3.20 -0.36 -0.94; Zn 53: 0.20 3.30 -1.20; O 141: -1.38 -2.28 -2.31; In 15: 3.34 0.66 0.95; In 5: 0.47 2.68 2.34; In 21: -3.30 -1.42 0.93; O 125: 2.43 2.37 1.78", "about_this_form": ["This form is a minimum in r²SCAN, but not in HSE06. Relaxing it in HSE06 in our DFT code led to another structure, with a move of 0.6 Å. All values here, HSE06's included, are at r²SCAN's structure.", "In r²SCAN this form's highest filled level lies 0.3 to 0.7 eV under the conduction edge. ", "The film doesn't go back once this defect is undone, so its changes include a lasting rearrangement."], "nuclei": [{"nucleus": "¹⁷O of atom 140", "is": "the most changed O within 4 Å", "neighbours_(and_how_many_O_each_metal_has)": "Ga at 1.82 Å (4 O), Ga at 1.86 Å (4 O), Zn at 1.98 Å (5 O)", "from_the_defect_Å": 3.28, "in_the_perfect_film": "Ga at 1.90 Å (4 O), Ga at 1.91 Å (4 O), Zn at 2.11 Å (5 O), In at 2.27 Å (5 O)", "moved_from_there_Å": 0.31, "in_the_perfect_film_in_r²SCAN": {"C_Q_MHz": -2.14, "η": 0.91}, "C_Q_MHz": {"r²SCAN": 4.53, "LAK": 4.1, "HSE06": 4.76}, "η": {"r²SCAN": 0.68, "LAK": 0.71, "HSE06": 0.66}}, {"nucleus": "¹¹⁵In of atom 18", "is": "a metal with a share of the trapped electrons", "neighbours": "O at 2.17, 2.22, 2.28 and 2.42 Å; nearest metal Zn at 2.64 Å", "from_the_defect_Å": 1.41, "in_the_perfect_film": "O at 2.10, 2.18, 2.19, 2.21, 2.22 and 2.26 Å; nearest metal Zn at 3.02 Å", "moved_from_there_Å": 0.78, "s_electrons_gained_in_r²SCAN": 0.16, "in_the_perfect_film_in_r²SCAN": {"C_Q_MHz": 198, "η": 0.61}, "C_Q_MHz": {"r²SCAN": 165, "LAK": 174, "HSE06": 182}, "η": {"r²SCAN": 0.88, "LAK": 0.92, "HSE06": 0.87}}], "other_atoms_within_4_Å": {"columns": "the atom (and its neighbours), its distance from the defect in Å, C_Q in MHz in the perfect film in r²SCAN, the same here in r²SCAN, LAK and HSE06, and η here in r²SCAN", "rows": ["Zn 54 (3 O, was 4 O) 1.98 12.1 18.4 17.7 -18.3 0.94", "Zn 65 (4 O, was 6 O) 2.03 -22.2 -8.1 -9.1 -9.0 0.40", "O 81 (In3Zn) 2.78 2.02 -3.02 -2.89 -3.13 0.57", "O 84 (InZn3) 2.89 -3.90 -3.94 -3.71 -4.17 0.73", "O 154 (In3Zn) 2.92 2.11 -2.69 -2.52 -2.91 0.73", "O 107 (InGaZn2) 3.10 -1.60 -2.07 -1.98 -2.14 0.36", "O 135 (InGaZn) 3.15 5.46 4.98 4.65 5.17 0.28", "O 102 (In3Zn, was In3Zn2) 3.16 1.89 -1.79 -1.67 -1.96 0.84", "O 117 (GaZn2) 3.19 5.57 5.66 5.25 5.85 0.12", "O 72 (GaZn3) 3.23 -3.60 -3.29 -3.09 -3.49 0.42", "O 123 (In4) 3.27 2.71 1.49 1.42 1.59 0.51", "Zn 61 (4 O) 3.28 -14.0 -14.8 -15.0 -15.3 0.50", "Ga 42 (4 O) 3.31 -16.6 -12.9 -12.9 -13.8 0.94", "O 137 (In2GaZn) 3.36 3.50 2.86 2.73 3.04 0.51", "Zn 53 (5 O) 3.52 14.6 -15.9 -16.3 -16.4 0.70", "O 141 (Ga2Zn) 3.53 5.49 5.49 5.09 5.72 0.55", "In 15 (5 O) 3.53 -193 -176 -173 -184 0.84", "In 5 (4 O) 3.58 213 140 138 150 0.85", "In 21 (5 O) 3.71 -275 -243 -240 -256 0.28", "O 125 (In2Ga) 3.83 5.36 5.37 5.05 5.56 0.47"]}, "run_times": ["r²SCAN ground state, with core levels and field gradients, in VASP, 2 runs (167 to 168 atoms): 670 to 680 s each on 16 vCPUs (AMD EPYC).", "LAK ground state, with core levels and field gradients, in VASP (167 atoms): 874 s on 16 vCPUs (AMD EPYC).", "HSE06 ground state, with core levels and field gradients, in VASP (167 atoms): 2,719 s on 16 vCPUs (AMD EPYC)."]}